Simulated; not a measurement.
{"fragment": "Mo", "formula": "Mo", "covered_by": "O*, 20 in the cell, or 14.8 a nm²", "face": "Mo₃Si(110)", "about": "Part of a network of reactions for the thermal atomic layer deposition of Mo3Si on itself. The slab was cut from the crystal at rev-vdW-DF2's lattice (a = 4.891 Å), and is 6.7 Å thick, with its lowest 44% of atoms held and Si outermost. In rev-vdW-DF2 it had the lowest surface energy of 15 endings of 5 low-index faces that aren't polar, each in its smallest cell, at chemical potentials midway between those of the film's equilibria with its two neighbouring solids. In rev-vdW-DF2's tests of this slab with Cl, CO and an adatom, a finer k-mesh than the energies' moved an energy of adsorption by up to 0.008 eV (0.5%), a wider cell (where the site was the same) by 0.005 eV (0.3%), and more held layers by 0.05 eV (3.1%), where the percentages are of those energies' mean size.", "method": "Plane-wave PAW DFT in our DFT code. rev-vdW-DF2 made the structures and vibrations, from starts that learned potentials proposed, and r²SCAN+rVV10, optB88-vdW and RPBE are single points on those structures. optB88-vdW is close kin to rev-vdW-DF2, so their agreement shows little. RPBE has no dispersion, so it binds large fragments too weakly, to the slab and to each other. A star marks what is adsorbed. Energies are electronic, with no zero-point energy unless they say so. PET-MAD ran with D3 dispersion. The slab is Mo48Si24, with its lowest 32 atoms held, in a cell of 1.35 nm² by 22.5 Å, with a dipole correction. Its k-mesh is 2×2 shifted for structures and 3×3 shifted for energies, which are extrapolated from a Gaussian smearing of 0.2 eV. Each energy had a search for lower electronic states. rev-vdW-DF2's also tested for a magnet, and the other methods have spin only where it found one. In a bond or a structure the slab's atoms are marked (s) and the layer's (l), and z is from the slab's highest atom under the layer alone. Atoms count as bonded within 1.22 times the sum of their covalent radii plus 0.1 Å, and hollows of different stacking aren't told apart. Wavenumbers are with the slab held still, so by the reduced mass the stretch of a bond to one of its atoms is too low, by up to about half where that atom is much the lighter. The layer is held still too, so the stretch of a heavy atom's bond to one of its light atoms can be several times too low. The layer's copies are spectators, and whatever the equation names is added to them. Every structure has that same count, which stay whole on the slab but are arranged anew, and its energy is taken against the layer alone, as its own search arranged it, which needn't be the lowest way. What is added can squeeze the spectators into the rest of a small cell, which can cost more than on a wide face at this coverage. Only a metal atom that is added, bare or in a complex, may bond to spectators, and not if one of its ligands is their like. Any other bond to one counts as another species, and so as another step. Whether such a layer would form, or last at a process's temperature, isn't tested here.", "the_layer_alone_in_rev-vdW-DF2": {"copies_by_their_bonds": {"O to 2 Mo and 1 Si": 14, "O to 1 Mo and 1 Si": 4, "O to 2 Si": 2}, "it_rebuilds_the_face": "It moves atoms of the slab by up to about 1.1 Å."}, "known_errors": ["Against 9 binding energies of H, O and small molecules on Ru, Rh and Ir, derived from measurements, the mean absolute error was 0.33 eV (29% of the mean size) in rev-vdW-DF2, 0.49 (43%) in r²SCAN+rVV10, 0.33 (29%) in optB88-vdW and 0.29 (25%) in RPBE. In rev-vdW-DF2, all of them were too strong. RPBE's error is mostly that of NH₃ and two alkanes, which it binds too weakly or not at all. In rev-vdW-DF2, 7 differences between them of over 0.2 eV (0.61 on average) were 25% off, and 100% had the right sign. So rev-vdW-DF2 missed our pass mark (0.2 eV and 25%, with differences under 50% off and 85% right in sign). Trends between faces are barely tested. No measured case had a halogen, a precursor or a large ligand, or was on Mo or a compound.", "That check is of clean faces. Among spectators only two values were checked, water's binding among O on Ru and CO's barrier to burning among O on Rh (with 0.44 of a layer, against the measured 0.5), and the mean absolute error was 0.18 eV (20% of the mean size) in rev-vdW-DF2, 0.33 (37%) in r²SCAN+rVV10, 0.18 (21%) in optB88-vdW and 0.27 (30%) in RPBE. These are too few for a pass.", "A lower arrangement may exist. A fragment that is no step's reactant has seldom had such a start.", "Of 161 random states and tops on covered faces, a search twice as long from another seed found one lower by over 0.1 eV for 29 (18%), by 1.12 eV at most, and only a higher one for 25. It found one for 1 of the 2 that had none.", "In 14 random cases with no spin in the narrower cells, VASP's r²SCAN+rVV10 gave the saddles' heights over their two ends within 0.008 eV of this program's on average (1.0% of their mean size), and 0.04 eV at worst."], "search": "The learned potential PET-MAD relaxed 120 starts, and then 64 changes to the lowest. Some were set aside, as one of the slab's atoms left its site (35 starts); two spectators came within bonding distance (6 starts); a spectator rose out of contact with the slab (5 starts). Another learned potential relaxed the lowest again. DFT relaxed 5 of the proposed structures.", "reaction": "Mo(solid) → Mo*", "its_energy_eV": {"covered": {"r²SCAN+rVV10": -0.6, "optB88-vdW": -0.79, "RPBE": -1.0, "signs": "agree"}, "clean": {"rev-vdW-DF2": 1.19, "r²SCAN+rVV10": 1.27, "optB88-vdW": 1.19, "RPBE": 1.09}}, "rise_from_the_clean_face_eV": {"rev-vdW-DF2": -1.89, "r²SCAN+rVV10": -1.86, "optB88-vdW": -1.98, "RPBE": -2.09, "range": "0.23 eV, 12% of their mean size (0.12 eV without RPBE)", "signs": "agree"}, "in_rev-vdW-DF2": {"bonded": "Mo to 1 Mo and 3 Si; Mo to a spectator's O (×3)", "bonded_on_the_clean_face": "Mo to 3 Mo and 3 Si", "bonds_to_the_slab_Å": {"Mo1–Mo(s)": [2.46], "Mo1–Si(s)": [2.62, 2.63, 2.65]}, "bader_charge_e": 1.58, "work_function_eV": {"the_layer_alone": 6.04, "with_it": 5.89}, "wavenumbers_cm-1": "265 313 338", "to_the_nearest_spectators_Å": ["Mo1–O(l) 1.88", "Mo1–O(l) 1.89", "Mo1–O(l) 1.90"], "structure_Å": "Mo1 0.00 0.00 1.25; Mo(s) -0.05 -0.06 -1.20; Si(s) -1.36 -1.89 0.05; Si(s) -0.82 2.11 -0.08; Si(s) 2.06 -0.86 -0.18; O(l) 1.78 -0.57 1.46; O(l) -1.16 -1.44 1.66; O(l) -0.46 1.82 1.54"}, "notes_on_the_results": {"doubts": ["Mo*, with the layer, moves an atom of the slab by about 1.08 Å, so it doesn't simply lie on the face as that was cut."]}, "run_times": ["a search for a fragment's layers with the learned potential PET-MAD (104 atoms): 3,660 s on 16 vCPUs (AMD EPYC).", "anneals by molecular dynamics, and relaxations with a learned potential, and not DFT (92 atoms): 104 s on one shared H100.", "relaxations with a learned potential, and not DFT, 2 runs (92 to 93 atoms): 2 s each on one shared H100.", "rev-vdW-DF2 relaxation of a slab in our DFT code, 10 runs (92 to 93 atoms): 96 to 526 s each on 16 vCPUs (AMD EPYC, Intel Xeon).", "rev-vdW-DF2 single point on a slab in our DFT code, with a search for lower electronic states, 5 runs (92 to 93 atoms): 58 to 537 s each on 16 vCPUs (AMD EPYC, Intel Xeon).", "a search for a fragment's poses with the learned potential PET-MAD (73 atoms): 60 s on 16 vCPUs (AMD EPYC).", "a search for a fragment's poses among spectators with the learned potential PET-MAD (93 atoms): 821 s on 16 vCPUs (AMD EPYC).", "r²SCAN+rVV10 single point on a slab in our DFT code, with a search for lower electronic states, 3 runs (92 to 93 atoms): 164 to 765 s each on 16 vCPUs (AMD EPYC, Intel Xeon).", "optB88-vdW single point on a slab in our DFT code, with a search for lower electronic states, 3 runs (92 to 93 atoms): 67 to 113 s each on 16 vCPUs (AMD EPYC).", "RPBE single point on a slab in our DFT code, with a search for lower electronic states, 3 runs (92 to 93 atoms): 45 to 69 s each on 16 vCPUs (AMD EPYC, Intel Xeon).", "rev-vdW-DF2 force constants of an adsorbate by finite differences in our DFT code (93 atoms): 104 s on 16 vCPUs (AMD EPYC)."]}